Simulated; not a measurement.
{"formula": "LuCu2O4", "space_group": "I4_1/a", "property": "surface energy and band edges", "of": {"face": "(2 1 1)", "terminations": ["LuO2, with Cu3O2 at 0.31 Å beneath it as cut", "O, with Cu at 0.61 Å beneath it as cut"]}, "method": {"name": "r²SCAN on a slab, with HSE06 for the band edges that are marked so", "program": "dft", "known_error": "Magnets with a gap are untested, and on ten faces of other crystals ionisation energies were on average 0.8 eV too low in r²SCAN and 0.4 eV off in HSE06, and up to 1.7 and 1.1 too low."}, "notes": ["The slab was started in the crystal's magnetic order, and no other was tried at the face.", "The band edges given are the crystal's own.", "The surface stress is rough: in our test on one face of a metal, it went from 0.8 to 1.9 N/m with the mesh and the thickness.", "The moments are sizes, for each element's outermost atoms, however deep those lie. Each is within a sphere whose radius is about 0.4 of its atom's shortest bond, so a change in that bond at the face changes the value by that alone.", "The slab's two sides differ, so its energy and stress are their means, and any pair of numbers is in the order of the terminations.", "The slab's atoms weren't shaken in DFT, so any distortion that orders the orbitals at the face may have been missed. In our tests with a U on six faces whose ions have a choice of orbitals, shaking lowered two surface energies, by 12 and 23%.", "The slab is bare and stoichiometric. A learned potential (PET-OMat) chose its cut and starting positions, from which r²SCAN relaxed it, with its middle held. A reconstruction may have been missed.", "The remaining notes are on the crystal's structure and ground state.", "r²SCAN can choose the wrong magnetic order, or give one to a crystal that really has none."], "caution": "Some of these results are doubtful; see the notes after them.", "structure": {"origin_choice": 2, "cell": {"a": 5.569, "c": 9.492}, "sites": [["Lu", "4a", 0, 0.25, 0.125], ["Cu", "8d", 0, 0, 0.5], ["O", "16f", 0.1486, 0.0455, 0.3224]], "relaxed_in": "r²SCAN", "starting_structure": "a calculated one from the Materials Project", "slab": {"atoms": 112, "thickness_A": 19.0, "surface_cell": {"a": 6.21, "b": 10.12, "gamma": 98.9}}}, "values": {"mean_surface_energy_J_per_m2": 1.44, "ionisation_energy_eV": [5.24, 5.6], "electron_affinity_eV": [4.86, 5.21], "ionisation_energy_hse06_eV": [6.59, 6.16], "electron_affinity_hse06_eV": [4.75, 4.32], "work_function_eV": [5.04, 5.39], "mean_tensile_surface_stress_averaged_over_directions_N_per_m": 2.2, "outer_atoms_move_out_from_slab_middle_A": [{"O": 0.03, "Lu": -0.15}, {"O": -0.05}], "moment_within_spheres_of_topmost_atoms_μB": [{"Cu": {"least": 0, "greatest": 0.57}}, {"Cu": 0.5}], "their_moment_within_spheres_in_the_crystal_μB": [{"Cu": {"least": 0.02, "greatest": 0.57}}, {"Cu": 0.02}]}, "ground_state": {"method": "r²SCAN", "program": "dft", "energy_above_hull_meV_per_atom": 0, "magnetic_order": "antiferromagnetic"}, "notes_on_the_results": {"notes": ["Those differ slightly, which adds to the error of any difference between the runs, and can by itself fail a check.", "Relaxing forms new Cu–O bonds of 1.78 Å in place of severed ones.", "It moves O atoms by up to 1.4 Å, so the values are of a face that has rearranged, and may no longer end as it was cut.", "The slab has no gap. That may be because its faces have states of their own or charge passes between them, but also because its d or f electrons have filled other orbitals than in the crystal, so all its values are doubtful.", "HSE06 was run on a mesh that is coarse for a slab with no gap, so its band edges are less sure.", "HSE06 changes the step in potential across the face by 0.5 eV, far more than usual, so its band edges are less sure.", "The cut breaks 12.9 Lu–O (2.31 to 2.33 Å) and 6.4 Cu–O (1.83 to 1.94 Å) bonds per nm², besides 3.2 Cu–O (2.77 Å) contacts, for the two new faces together.", "Another cut of this face gives 1.39 J/m², as the mean of its two sides.", "The remaining notes are on the crystal's structure and ground state.", "In its magnetic order, a distortion strains the crystal by up to 1.8% and shifts atoms by up to 0.05 Å, which is averaged out in the structure that is given.", "Without a U, the gap in r²SCAN of a compound with moments on an open d shell can be several times too narrow."]}, "run_times": {"this_property": ["The learned potential PET-OMat, first guess at the structure, which DFT may not use (14 atoms): 7 s on 4 vCPUs (Intel Xeon).", "The learned potential PET-OMat, screening and relaxations of candidate slabs, 3 runs (at most 96 atoms): from 96 s (1 face) to 5.7 min (12 faces) on 16 vCPUs (AMD EPYC), summing to 9.3 min.", "r²SCAN single point, 21 runs (spin-polarised): from 15 s (14 atoms, 225 k-points) to 17 min (70 atoms, 90 k-points, cell with vacuum) on 16 vCPUs (AMD EPYC), summing to 92 min.", "r²SCAN single point, 4 runs (112 atoms, 54 k-points, spin-polarised, cell with vacuum): 14 to 21 min each on 32 vCPUs (Intel Xeon), summing to 70 min.", "r²SCAN relaxation in a fixed cell, 10 runs (spin-polarised, cell with vacuum): from 97 s (42 atoms, 16 k-points, 6 steps) to 9.0 min (70 atoms, 42 k-points, 6 steps) on 16 vCPUs, summing to 42 min.", "r²SCAN relaxation in a fixed cell, 2 runs (112 atoms, 24 k-points, spin-polarised, cell with vacuum, 5 steps): 9.5 to 20 min each on 32 vCPUs.", "HSE06 single point with band energies (14 atoms, 60 k-points, bands at 5 k-points, spin-polarised): 41 s on 16 vCPUs (AMD EPYC).", "r²SCAN single point with band energies (14 atoms, 60 k-points, bands at 1 k-point, spin-polarised): 17 s on 4 vCPUs (AMD EPYC).", "r²SCAN single point with band energies, 2 runs (spin-polarised): 13 s (14 atoms, 128 k-points, bands at 1 k-point) and 11 min (70 atoms, 90 k-points, bands at 29 k-points, cell with vacuum) on 16 vCPUs (AMD EPYC).", "HSE06 single point, 4 runs (spin-polarised, cell with vacuum): from 5.7 min (42 atoms, 16 k-points) to 23 min (70 atoms, 8 k-points) on 16 vCPUs (AMD EPYC), summing to 67 min.", "r²SCAN single point (112 atoms, 15 k-points, spin-polarised, cell with vacuum): 89 min on 16 vCPUs (AMD EPYC).", "Together these used 136 vCPU-hours.", "These runs were for 4 cuts of its faces together."]}}